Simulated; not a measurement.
{"formula": "Y3SbSe", "space_group": "Pnma", "property": "relaxed structure and formation energy", "method": {"name": "r²SCAN+rVV10", "program": "dft", "known_error": "On compounds with a large volume per atom in our tests, it missed measured formation enthalpies by 0.06 eV per atom and volumes by 1.7% on average. Its competing phases and elements may have used any of our builds. Put on one zero, their energies agreed within 0.13 meV per atom in nine of ten, but about one magnetic run in fifty ended in another state."}, "notes": ["The values with spin–orbit coupling rest on a further run, with no atom moved and the spins started along c. All the others leave it out.", "The hull is built from a list of measured and predicted phases of these elements, in the same method. Most of those were relaxed by a learned potential and then loosely by DFT, which in a few left the potential's cell as it was.", "In our tests the cohesive energies of 22 transition metals missed by 0.4 eV per atom on average, and a compound carries its elements' errors in proportion.", "The states at the Fermi level are averaged over about 0.1 eV.", "A label such as Y1 counts that element's sites, in the structure's order.", "The formation energy is relative to hcp Y (ferromagnetic in r²SCAN+rVV10, unlike the real metal; the moments lower that metal by about 40 meV per Y atom), rhombohedral Sb and trigonal Se.", "Our list of phases has no other structure of this formula, so none was compared.", "r²SCAN+rVV10 can give a metal moments that are too large, or that the real one lacks, and can choose the wrong order."], "caution": "Some of these results are doubtful; see the notes after them.", "structure": {"cell": {"a": 8.671, "b": 4.135, "c": 14.852}, "sites": [["Y", "4c", 0.0306, 0.25, 0.1153], ["Y", "4c", 0.1556, 0.25, 0.524], ["Y", "4c", 0.3032, 0.25, 0.7789], ["Sb", "4c", 0.424, 0.25, 0.1788], ["Se", "4c", 0.1667, 0.25, 0.9459]], "relaxed_in": "r²SCAN+rVV10", "before_relaxation": {"source": "a calculated one from the Alexandria database", "space_group": "Pnma", "cell": {"a": 8.533, "b": 4.142, "c": 15.348}, "sites": [["Y", "4c", 0.0197, 0.25, 0.1117], ["Y", "4c", 0.1574, 0.25, 0.5416], ["Y", "4c", 0.3239, 0.25, 0.7829], ["Sb", "4c", 0.3974, 0.25, 0.1919], ["Se", "4c", 0.1847, 0.25, 0.9496]]}}, "values": {"formation_energy_eV_per_atom": -1.368, "energy_above_hull_meV_per_atom": 44, "cohesive_energy_eV_per_atom": 5.07, "band_gap_eV": 0.0, "states_at_fermi_level_per_eV_per_atom": 0.51, "unenhanced_sommerfeld_coefficient_mJ_per_K2_per_mol_of_atoms": 1.2, "density_g_per_cm3": 5.83, "volume_Å3_per_atom": 26.62, "magnetic_order": "antiferromagnetic", "kind_of_order_is_decided_in_this_method": false, "net_moment_μB_per_formula_unit": 0.0, "formation_energy_with_spin_orbit_eV_per_atom": -1.367, "band_gap_with_spin_orbit_eV": 0.0, "states_at_fermi_level_with_spin_orbit_per_eV_per_atom": 0.51, "dimensions_of_bonding": 3, "is_polar": false, "nearest_neighbours_Å": {"Y–Se": 2.75, "Y–Sb": 3.17}, "neighbours": {"Y1": "3 Se (1 at 2.78 and 2 at 2.83 Å), 2 Sb at 3.19 and 3.54 Å and 4 Y (2 at 3.50 and 2 at 3.68 Å)", "Y2": "2 Se at 2.83 Å (94° apart), 3 Sb (2 at 3.17 and 1 at 3.62 Å) and 4 Y (2 at 3.47 and 2 at 3.68 Å)", "Y3": "1 Se at 2.75 Å, 4 Sb (2 at 3.20 and 2 at 3.22 Å) and 2 Y at 3.50 Å", "Sb": "9 Y at 3.17 to 3.62 Å", "Se": "6 Y (1 at 2.75, 1 at 2.78 and 4 at 2.83 Å) [SeY₆ octahedron, angles 82 to 98°]"}, "lowest_mixture_of_other_formulas": [{"formula": "Y5Sb3", "space_group": "P6_3/mcm", "share_of_atoms": 0.533, "formation_energy_eV_per_atom": -1.117, "structure_is_from": "the Materials Project"}, {"formula": "YSe", "space_group": "Fm-3m", "share_of_atoms": 0.4, "formation_energy_eV_per_atom": -2.041, "structure_is_from": "the Materials Project"}, {"formula": "Y", "share_of_atoms": 0.067}], "energy_above_that_mixture_meV_per_atom": 44}, "notes_on_the_results": {"notes": ["DFT reaches this structure both by itself and after a learned potential has taken the relaxation's first steps. No distortion of lower symmetry was looked for, except any that an order of spins or orbitals brings, so the crystal may be unstable against one.", "Through its 3 Se, Y1 shares edges with 3 Y, and corners with 9 Y (Y–Se–Y 82 to 180°). Through its 2 Se, Y2 shares an edge with 1 Y, and corners with 8 Y (Y–Se–Y 82 to 174°). Through its 1 Se, Y3 shares corners with 5 Y (Y–Se–Y 88 to 180°). That count leaves out Sb.", "The magnetic order is undecided, since the lowest states are too close to rank with confidence."]}, "run_times": {"relaxation_and_ground_state": ["The learned potential PET-MAD, first guess at the structure, which DFT may not use (20 atoms): 15 s on 4 vCPUs (Intel Xeon).", "r²SCAN+rVV10 single point, 2 runs (20 atoms, 16 k-points, spin-polarised): 55 to 59 s each on 4 vCPUs (Intel Xeon).", "r²SCAN+rVV10 single point, 14 runs: from 16 s (20 atoms, 72 k-points, light settings) to 3.4 min (40 atoms, 36 k-points, spin-polarised, light settings) on 16 vCPUs (Intel Xeon), summing to 17 min.", "r²SCAN+rVV10 relaxation, 4 runs (20 atoms, spin-polarised): from 44 s (36 k-points, 5 steps) to 2.3 min (180 k-points, 4 steps) on 16 vCPUs (Intel Xeon), summing to 6.2 min.", "r²SCAN+rVV10 single point with band energies (20 atoms, 180 k-points, bands at 141 k-points, spin-polarised): 3.4 min on 16 vCPUs (Intel Xeon).", "r²SCAN+rVV10 single point with density of states (20 atoms, 32 k-points, 256-point k-mesh for the density of states, spin-polarised): 51 s on 16 vCPUs (Intel Xeon).", "r²SCAN+rVV10+SOC single point with density of states (20 atoms, 32 k-points, 256-point k-mesh for the density of states): 2.5 min on 16 vCPUs (Intel Xeon).", "Together these used 8.0 vCPU-hours."]}}